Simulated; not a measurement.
{"formula": "Bi6MgO8(SO4)2", "space_group": "C2", "property": "point defect", "of": {"defect": "Al on Mg's site"}, "method": {"name": "HSE06 supercell at one k-point, with the atoms held where r²SCAN left them after a search in PBEsol, and corrected for its size", "program": "VASP 6.6.1, with our DFT code for the band gap and the permittivities, and pydefect 0.10.1 for the correction"}, "notes": ["Charges from +1 to −1 were calculated, in a supercell of 75 atoms whose images lie 11.3 Å apart. There, at one mean-value k-point, away from Γ, VASP relaxed eleven defect structures with PBEsol, and then, with r²SCAN, the best at each charge that the defect held. A relaxation stops, often at its first step in the second functional, once it is predicted to gain under 4 meV more in the first or 8 meV in the second, and that gain is counted. One that runs out of steps may have up to 50 meV left. The size correction (after Kumagai and Oba) uses a static permittivity of 13 to 28 by axis.", "Only the nearest neighbours are listed, so longer bonds may be left out.", "In such a compound of Bi, HSE06's gap may be too wide as well as too narrow, and the levels' depths err with it.", "The remaining notes are on the crystal's structure and ground state.", "With spin–orbit coupling a gap in r²SCAN is usually too narrow, so it needn't be nearer the real one than the gap without."], "caution": "Some of these results are doubtful; see the notes after them.", "values": {"host_band_gap_eV": 4.3, "stable_charges": null, "transition_levels": [{"charges": "+1/-1", "above_valence_band_eV": null, "below_conduction_band_eV": null}]}, "structure": {"cell": {"a": 15.557, "b": 5.543, "c": 11.347, "beta": 131.85}, "sites": [["Bi", "4c", 0.0221, 0, 0.6947], ["Bi", "4c", 0.1535, 0.5054, 0.6457], ["Bi", "4c", 0.1608, 0.5787, 0.9906], ["Mg", "2a", 0, 0.9898, 0], ["S", "4c", 0.142, 0.4674, 0.2733], ["O", "2b", 0, 0.2774, 0.5], ["O", "2b", 0, 0.7558, 0.5], ["O", "4c", 0.0696, 0.4965, 0.3145], ["O", "4c", 0.093, 0.9313, 0.9436], ["O", "4c", 0.1061, 0.2437, 0.1776], ["O", "4c", 0.1192, 0.6775, 0.1723], ["O", "4c", 0.1622, 0.7286, 0.8111], ["O", "4c", 0.1729, 0.2339, 0.8141], ["O", "4c", 0.2348, 0.9551, 0.5871]], "relaxed_in": "r²SCAN", "starting_structure": "a guess, made by putting other elements into another crystal's structure, and relaxing or resizing it with learned potentials"}, "ground_state": {"method": "r²SCAN", "program": "our DFT code", "energy_above_hull_meV_per_atom": 0, "magnetic_order": "none"}, "notes_on_the_results": {"notes": ["VASP then ran HSE06 on three of the defect's structures and on the perfect cell, with the atoms held. Those are the states that were stable in r²SCAN or might become so, and the hybrid hasn't tested any other charge. The valence-band top is the perfect cell's highest level, moved by r²SCAN's step from its k-point to the true top, and the gap of 4.3 eV is HSE06's by our DFT code. These values leave out spin–orbit coupling, which narrows the ground state's gap by 0.33 eV.", "As the Fermi level rises through the gap, the defect's charge seems to go from +1 to −1. (+1/−1) isn't settled: at a charge of 0, the study in r²SCAN, with self-interaction taken out, traps its electron, and the hybrid binds it less than that study does, and by under 0.6 eV if at all, on a structure from that study. Whatever that state's energy, the charges +1 and −1 cross 3.81 eV above the valence-band top and 0.50 eV below the conduction-band bottom, so the donor level is at least that deep. The charge of −1 may not be stable at all, since the state at a charge of 0 may lie lower.", "Counting from the valence-band top, the study from r²SCAN's energies, in the same gap, has (+1/0) at 3.79 eV; (0/−1) at 3.92 eV. That study's energy at a charge of 0 isn't plain r²SCAN's, whose self-interaction tends to spread a carrier. The trapped electron's energy is taken from its orbital, as calculated in the same structure without that carrier.", "At a charge of +1, it has 6 O at 1.77 to 2.30 Å, where Mg had 6 O at 1.96 to 2.33 Å. At a charge of −1, it has 4 O at 1.72 to 1.82 Å, where Mg had 6 O at 1.96 to 2.33 Å (of which 2 O are now 2.98 to 3.08 Å away), and lies 0.5 Å off the site, and one O atom has moved 0.9 Å off its site.", "With self-interaction taken out, the study in r²SCAN traps an electron 0.51 eV from the conduction-band bottom, at a charge of 0. Methods can differ by half an eV or more on such a carrier, even on one structure.", "At a charge of −1 the extra electrons spread widely from each of the search's usual starting structures that settled in PBEsol, whose conduction band lies too low. So four distorted starting structures were relaxed again at a k-point where that band lies 0.24 eV higher. The lowest structure that kept those electrons localised was relaxed in r²SCAN at the usual k-point, and kept them there too.", "These further numbers aren't settled. A state at a charge of 0 isn't counted, since a carrier is bound less than in r²SCAN with its self-interaction taken out. If it is counted, then by HSE06's own states, at +1, 0 and −1, the metastable (+1/0) lies 0.18 eV below the conduction-band bottom.", "The remaining notes are on the crystal's structure and ground state.", "Without spin–orbit coupling, a wide gap in r²SCAN of an oxide of Bi is typically within about 10% of the measured edge of absorption."], "on_the_method": {"known_error": "Twenty donors' levels were 0.13 eV from measured ones on average, but the eight deeper than 0.1 eV were 0.3 off and the worst 1.2."}}, "run_times": {"this_property": ["Our DFT code, r²SCAN single point (25 atoms, 24 k-points): 19 s on 4 vCPUs (Intel Xeon).", "Our DFT code, HSE06 single point with band energies (25 atoms, 24 k-points, bands at 1 k-point): 2.5 min on 16 vCPUs (Intel Xeon).", "Our DFT code, r²SCAN single point with band energies (25 atoms, 72 k-points, bands at 4 k-points): 15 s on 16 vCPUs (Intel Xeon).", "Our DFT code, r²SCAN DFPT Γ-point phonons, permittivity and Born charges with their ground state (25 atoms, 24 k-points, further k-points of its own for the field's response): 2.3 min on 16 vCPUs (Intel Xeon).", "pydefect, finite-size charge corrections, 20 runs: 2 to 4 s each on 4 vCPUs (AMD EPYC), summing to 54 s.", "Its runs, timed or not, include those on the perfect crystal, and the semilocal search for the defect's structures."]}}